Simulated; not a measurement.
{"material": "amorphous Zr₅₅Hf₄₅ oxide", "family": "amorphous high-κ oxides", "design": {"base": "Zr", "second": "Hf", "second_percent": 45, "third": null, "third_percent": 0, "fourth": null, "fourth_percent": 0, "nitrogen": 0}, "nominal_atomic_percent": {"Hf": 15.0, "O": 66.67, "Zr": 18.33}, "method": "One cell of this glass, which learned potentials quenched from the melt and DFT then relaxed. One cell's values scatter about the glass's. Springs kept the hot anions from pairing. So fast a quench leaves more disorder than a real glass has, and the composition may really crystallise or unmix. VASP then calculated the cells in r²SCAN+rVV10 at one k-point, without spin. A cell counts as relaxed if no force is over 0.15 eV/Å. A learned potential proposes how the ions follow a strain or a field, and directions in which it slides are pinned. That can leave one cell's modulus a fifth too high. The moduli are Voigt's averages, an upper bound. Neighbours are counted within 1.32 times the cation's usual distance to its three nearest anions, and their means are over the cations. The mean bond length averages each kind of bond's median. The formation energy is from the elements' crystals and molecules, whose runs had their own cutoff and k-meshes, with no correction. The electrons' responses are plain r²SCAN's. The spectrum is of independent electrons on a finer mesh, with the empty bands raised by HSE06's shift. Tauc's line is fitted where α is 30,000 to 200,000 per cm, and no gap is given where it ends well below the cells' lowest transitions. The index is at 633 nm, from ε∞ in a finite field, with that spectrum's dispersion.", "check_against_measurements": {"summary": "Against measurements on dense films and bulk glasses of oxides and oxynitrides, this method's mean error, and its root-mean-square error in a change, were: density 1% low and 5% (45 cases); Young's modulus 18% low and 21% (29 cases); index 1% high and 3% (34 cases); dielectric constant κ 3% low and 37% (76 cases); Tauc gap 13% low and 23% (31 cases, and 1 with no value). Over amorphous materials of all sorts, they were 1% high and 2% for 50 bond lengths, and 1% high and 13% for 53 coordination numbers. No formation energy or thermal conductivity was compared.", "properties": {"density": {"bar": "met", "least_change_taken_as_resolved": "12%"}, "Young's modulus": {"bar": "missed, with an error in a change of 21% (23% among films), against a bar of 11% and 64% for predicting no change", "least_change_taken_as_resolved": "26%"}, "refractive index": {"bar": "missed, with an error in a change of 4.1% among films, against a bar of 3.5% and 19% for predicting no change", "least_change_taken_as_resolved": "7%"}, "dielectric constant κ": {"bar": "missed, with an error in a change of 37% (45% among films), against a bar of 15% and 90% for predicting no change", "least_change_taken_as_resolved": "57%"}, "Tauc gap": {"bar": "missed, with an error in a change of 23%, against a bar of 9% and 39% for predicting no change", "least_change_taken_as_resolved": "26%"}, "mean bond length": {"bar": "missed, with an error in a change of 2.7% among films, against a bar of 2% and 22% for predicting no change", "least_change_taken_as_resolved": "4%"}, "mean coordination number": {"bar": "missed, with an error in a change of 13% (15% among films), against a bar of 10% and 69% for predicting no change", "least_change_taken_as_resolved": "17%"}}}, "known_limit": "In the comparison with measurements, five of nine films with much La or Zr had a calculated κ of 1.6 to 1.8 times the measured one, though two of LaLuO₃ had a third too little. So a rise in κ that comes from adding either may not be real.", "atoms_in_the_cell": {"Hf": 15, "O": 66, "Zr": 18}, "density_g_per_cm3": 7.133, "youngs_modulus_gpa": 147.601, "mean_coordination": 6.333, "mean_bond_length_angstrom": 2.116, "formation_energy_ev_per_atom": -3.664, "static_dielectric_constant": 18.973, "refractive_index": 2.13, "tauc_gap_ev": 5.15, "bulk_modulus_gpa": 140.052, "shear_modulus_gpa": 55.726, "electronic_dielectric_constant": 4.39, "hse06_gap_between_levels_at_gamma_ev": 4.771, "failures": [], "structure_from_the_learned_potential": {"cubic_cell_side_angstrom": 10.783, "positions_angstrom": {"Hf": [[1.576, 9.851, 6.937], [0.784, 3.497, 1.944], [3.194, 5.727, 1.532], [5.864, 5.681, 5.995], [7.562, 8.471, 6.14], [6.054, 1.044, 2.179], [4.186, 0.319, 5.385], [2.307, 5.194, 5.174], [6.263, 8.72, 3.292], [1.477, 2.065, 4.973], [4.588, 3.397, 3.822], [4.844, 5.143, 9.12], [6.146, 2.219, 8.353], [3.74, 8.949, 1.133], [6.516, 10.432, 10.16]], "O": [[4.982, 10.039, 2.513], [1.22, 5.634, 1.933], [0.868, 6.057, 9.743], [9.677, 4.3, 2.345], [0.175, 0.059, 8.026], [2.04, 8.928, 2.527], [7.288, 3.291, 9.754], [10.687, 2.222, 6.071], [4.471, 2.509, 2.05], [0.828, 9.752, 5.043], [4.815, 5.312, 0.407], [3.282, 3.203, 5.302], [9.947, 7.725, 10.268], [6.067, 9.812, 5.145], [3.653, 5.16, 3.402], [5.081, 8.996, 10.411], [7.295, 6.627, 7.069], [7.71, 2.475, 6.889], [7.69, 0.72, 8.881], [7.522, 2.493, 2.11], [8.53, 5.718, 0.08], [7.931, 8.919, 9.877], [9.228, 8.16, 7.577], [4.591, 3.079, 9.478], [2.817, 0.829, 3.82], [2.564, 9.279, 8.771], [8.558, 2.257, 4.367], [5.497, 1.299, 6.55], [5.074, 0.357, 8.807], [1.1, 7.724, 7.277], [4.923, 7.431, 2.135], [9.392, 7.864, 5.012], [2.471, 0.871, 6.391], [9.131, 4.931, 5.334], [7.683, 10.75, 1.063], [2.883, 5.124, 8.716], [6.251, 4.275, 4.592], [5.546, 1.542, 4.133], [10.082, 10.433, 10.311], [1.931, 2.423, 9.394], [10.189, 2.812, 8.66], [10.692, 4.062, 0.042], [8.466, 10.386, 6.358], [0.303, 1.671, 3.237], [1.328, 3.839, 3.914], [7.614, 10.731, 3.49], [2.799, 7.361, 0.27], [10.324, 10.154, 2.35], [9.617, 1.937, 0.781], [5.77, 4.316, 7.522], [6.475, 6.402, 9.668], [3.654, 9.423, 6.365], [1.369, 1.707, 0.956], [7.122, 4.958, 2.056], [2.994, 0.004, 0.792], [5.442, 1.116, 0.313], [6.508, 7.291, 4.709], [7.466, 8.099, 1.808], [3.95, 5.988, 5.938], [9.564, 5.434, 8.008], [0.998, 6.698, 4.745], [6.55, 9.061, 7.768], [10.083, 7.609, 2.067], [0.954, 4.811, 6.746], [4.277, 7.162, 8.447], [2.626, 3.87, 0.92]], "Zr": [[9.417, 3.458, 6.836], [3.5, 2.102, 0.131], [0.174, 1.454, 9.948], [7.264, 0.948, 5.443], [10.337, 6.61, 6.405], [8.403, 3.621, 0.491], [10.496, 6.151, 0.657], [2.296, 7.245, 8.944], [0.26, 8.308, 3.756], [9.181, 9.074, 0.829], [8.2, 4.154, 3.691], [6.491, 6.436, 0.946], [9.095, 10.096, 8.38], [1.599, 0.135, 2.356], [1.033, 4.243, 8.879], [8.326, 6.852, 8.999], [9.121, 1.091, 2.612], [4.609, 9.21, 8.201]]}}, "structure_relaxed_by_dft": {"cubic_cell_side_angstrom": 10.776, "positions_angstrom": {"Hf": [[1.588, 9.843, 6.931], [0.787, 3.5, 1.954], [3.192, 5.728, 1.539], [5.877, 5.674, 5.983], [7.559, 8.473, 6.133], [6.049, 1.048, 2.17], [4.196, 0.31, 5.368], [2.31, 5.192, 5.188], [6.255, 8.71, 3.282], [1.476, 2.052, 4.979], [4.573, 3.383, 3.826], [4.837, 5.141, 9.109], [6.133, 2.213, 8.347], [3.735, 8.944, 1.143], [6.508, 10.422, 10.153]], "O": [[4.973, 10.042, 2.522], [1.218, 5.637, 1.941], [0.867, 6.045, 9.749], [9.675, 4.31, 2.338], [0.182, 0.049, 8.018], [2.051, 8.923, 2.527], [7.273, 3.291, 9.748], [10.673, 2.218, 6.068], [4.473, 2.511, 2.045], [0.843, 9.771, 5.027], [4.807, 5.314, 0.4], [3.274, 3.203, 5.315], [9.952, 7.724, 10.261], [6.058, 9.802, 5.145], [3.646, 5.143, 3.403], [5.08, 8.983, 10.413], [7.315, 6.622, 7.054], [7.697, 2.476, 6.884], [7.682, 0.719, 8.877], [7.514, 2.499, 2.118], [8.518, 5.714, 0.073], [7.933, 8.919, 9.867], [9.23, 8.159, 7.57], [4.586, 3.082, 9.465], [2.827, 0.844, 3.813], [2.554, 9.279, 8.769], [8.554, 2.254, 4.361], [5.494, 1.289, 6.546], [5.064, 0.353, 8.803], [1.108, 7.715, 7.262], [4.909, 7.429, 2.144], [9.389, 7.878, 5.007], [2.484, 0.861, 6.384], [9.115, 4.936, 5.331], [7.672, 10.745, 1.063], [2.874, 5.127, 8.702], [6.237, 4.274, 4.579], [5.55, 1.542, 4.133], [10.084, 10.424, 10.311], [1.925, 2.421, 9.386], [10.175, 2.809, 8.653], [10.685, 4.044, 0.046], [8.456, 10.38, 6.356], [0.305, 1.666, 3.243], [1.346, 3.83, 3.914], [7.603, 10.706, 3.484], [2.788, 7.363, 0.277], [10.323, 10.143, 2.355], [9.606, 1.93, 0.794], [5.773, 4.319, 7.511], [6.469, 6.392, 9.645], [3.653, 9.409, 6.36], [1.37, 1.713, 0.962], [7.119, 4.958, 2.051], [3.0, 0.006, 0.794], [5.445, 1.129, 0.3], [6.502, 7.286, 4.708], [7.453, 8.096, 1.793], [3.959, 5.985, 5.934], [9.566, 5.427, 8.003], [1.003, 6.692, 4.741], [6.549, 9.043, 7.774], [10.073, 7.606, 2.069], [0.945, 4.795, 6.733], [4.271, 7.156, 8.449], [2.619, 3.876, 0.919]], "Zr": [[9.409, 3.459, 6.838], [3.501, 2.106, 0.13], [0.167, 1.46, 9.953], [7.26, 0.952, 5.44], [10.329, 6.606, 6.391], [8.395, 3.619, 0.491], [10.486, 6.145, 0.661], [2.286, 7.244, 8.95], [0.266, 8.304, 3.749], [9.178, 9.07, 0.832], [8.188, 4.155, 3.684], [6.486, 6.431, 0.927], [9.096, 10.089, 8.375], [1.6, 0.142, 2.357], [1.033, 4.242, 8.878], [8.323, 6.845, 8.979], [9.114, 1.081, 2.621], [4.599, 9.198, 8.2]]}}, "run_times": ["melt and quench on the learned potential PET-MAD-S 1.6 (with VASP's single points, to correct its pressure), 4 runs (99 atoms): 7,047 to 10,570 s each on 4 vCPUs (AMD EPYC).", "r²SCAN+rVV10 relaxation in VASP, 6 runs (99 to 102 atoms): 249 to 1,304 s each on 16 vCPUs (AMD EPYC, Intel Xeon).", "r²SCAN response to a field in VASP, 4 runs (99 to 102 atoms): 1,124 to 2,703 s each on 16 vCPUs (AMD EPYC, Intel Xeon).", "r²SCAN+rVV10 force constants in VASP, 4 runs (99 to 102 atoms): 477 to 981 s each on 16 vCPUs (AMD EPYC, Intel Xeon).", "r²SCAN+rVV10 elastic constants in VASP, 5 runs (99 to 102 atoms): 745 to 1,423 s each on 16 vCPUs (AMD EPYC, Intel Xeon).", "HSE06 levels in VASP, 4 runs (99 to 102 atoms): 217 to 410 s each on 16 vCPUs (AMD EPYC).", "r²SCAN optical spectrum in VASP, 4 runs (99 to 102 atoms): 616 to 945 s each on 16 vCPUs (AMD EPYC).", "melt and quench on the learned potential PET-MAD-S 1.6, 2 runs (102 atoms): 5,128 to 8,525 s each on 4 vCPUs (AMD EPYC, Intel Xeon).", "r²SCAN+rVV10 elastic constants in VASP, with no result: 856 s on 16 vCPUs (AMD EPYC)."]}